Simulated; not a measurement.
{"formula": "TiVSe2I2", "space_group": "Imm2", "property": "a calculation that gave no result", "of": {"calculation": "a fit to the energies of spin orders", "settings": {"transition": "Curie"}}, "method": {"name": "a fit to the energies of spin orders, for the crystal as relaxed in r²SCAN+rVV10", "program": "The DFT code for the ground state"}, "notes": ["The remaining notes are on the crystal's structure and ground state.", "Without a U, the gap in r²SCAN+rVV10 of a compound with moments on an open d shell can be several times too narrow.", "r²SCAN+rVV10 can choose the wrong magnetic order, or give one to a crystal that really has none."], "structure": {"cell": {"a": 7.6, "b": 7.67, "c": 10.869}, "sites": [["Ti", "4d", 0, 0.2062, 0], ["V", "4c", 0.2116, 0, 0.2152], ["Se", "4c", 0.2484, 0, 0.9803], ["Se", "4d", 0, 0.25, 0.2248], ["I", "4c", 0.2502, 0, 0.4758], ["I", "4d", 0, 0.2572, 0.7295]], "relaxed_in": "r²SCAN+rVV10", "starting_structure": "a calculated one, made by putting other elements into a structure from the Materials Project or the Crystallography Open Database and relaxing it with the learned potential PET-OMat"}, "ground_state": {"method": "r²SCAN+rVV10", "program": "dft", "energy_above_hull_meV_per_atom": 16, "magnetic_order": "ferromagnetic"}, "notes_on_the_results": {"notes": ["The calculation in r²SCAN+rVV10 gave no ordering temperature. The couplings were to be fitted to the energies of collinear orders. 13 runs were made, in cells of up to 24 atoms, of which 9 are left out, for moments that changed their sizes or directions. The k-meshes have 32 to 64 points. That leaves too few to fix the couplings, so there are no values. Spins that turn over or change size with their order don't follow a Heisenberg model."]}, "run_times": {"this_calculation": ["r²SCAN+rVV10 single point, 11 runs (spin-polarised): from 18 s to 47 s (both of those: 12 atoms, 4×4×4 k-mesh) on 16 vCPUs (Intel Xeon), summing to 5.9 min.", "r²SCAN+rVV10 single point, 2 runs (12 atoms, 4×4×4 k-mesh, spin-polarised): 55 to 70 s each on 4 vCPUs (Intel Xeon).", "Together these used 1.7 vCPU-hours."]}}